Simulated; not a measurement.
{"formula": "CsFe(SO4)2", "space_group": "P-3m1", "property": "relaxed structure and formation energy", "method": {"name": "r²SCAN+U (U = 2.5 eV on Fe)", "program": "dft", "known_error": "On oxides and halides with a U in our tests, it missed measured formation enthalpies by 0.03 eV per atom and volumes by 1% on average. Its competing phases and elements may have used any of our builds. Put on one zero, their energies agreed within 0.13 meV per atom in nine of ten, but about one magnetic run in fifty ended in another state."}, "notes": ["A learned potential took the relaxation's first steps, and DFT finished it. No distortion of lower symmetry was looked for, except any that an order of spins or orbitals brings, so the crystal may be unstable against one.", "The hull is built from a list of measured and predicted phases of these elements, in the same method. Most of those were relaxed by a learned potential and then loosely by DFT, which in a few left the potential's cell as it was.", "The energies of the metals with a U, and of O₂, F₂ and Cl₂, each have a shift that is fitted to measured formation enthalpies.", "A label such as O1 counts that element's sites, in the structure's order.", "The formation energy is relative to bcc Cs, Fe's fitted energy, orthorhombic S₈ and O₂'s fitted energy.", "Its gap is called direct or indirect in the zone of the magnetic cell, which is twice as large as the crystal's primitive cell and folds its bands.", "In our tests on oxides, the gap in r²SCAN with a U missed measured ones by 0.5 eV on average, and was about as often too wide as too narrow.", "r²SCAN+U can choose the wrong magnetic order, or give one to a crystal that really has none."], "caution": "Some of these results are doubtful; see the notes after them.", "structure": {"cell": {"a": 5.165, "c": 8.5}, "sites": [["Cs", "1a", 0, 0, 0], ["Fe", "1b", 0, 0, 0.5], ["S", "2d", "1/3", "2/3", 0.3003], ["O", "2d", "1/3", "2/3", 0.1296], ["O", "6i", 0.1775, 0.8225, 0.3588]], "relaxed_in": "r²SCAN+U (U = 2.5 eV on Fe)", "before_relaxation": {"source": "a calculated one from the Materials Cloud three-dimensional crystals database, as copied in the data set Massive Atomic Diversity", "space_group": "P-3m1", "cell": {"a": 5.172, "c": 8.43}, "sites": [["Cs", "1a", 0, 0, 0], ["Fe", "1b", 0, 0, 0.5], ["S", "2d", "1/3", "2/3", 0.2982], ["O", "2d", "1/3", "2/3", 0.1248], ["O", "6i", 0.1766, 0.8234, 0.3575]]}}, "values": {"formation_energy_eV_per_atom": -1.771, "energy_above_hull_meV_per_atom": 28, "band_gap_eV": 2.2, "gap_is_direct": true, "least_direct_gap_eV": 2.2, "density_g_per_cm3": 3.22, "volume_Å3_per_atom": 16.36, "magnetic_order": "antiferromagnetic", "kind_of_order_is_decided_in_this_method": true, "net_moment_μB_per_formula_unit": 0.0, "dimensions_of_bonding": 3, "is_polar": false, "nearest_neighbours_Å": {"S–O": 1.45, "Fe–O": 1.99, "Cs–O": 3.18}, "neighbours": {"Cs": "12 O (6 at 3.18 and 6 at 3.44 Å)", "Fe": "6 O at 1.99 Å [FeO₆ octahedron]", "S": "4 O (1 at 1.45 and 3 at 1.48 Å)", "O1": "1 S at 1.45 Å and 3 Cs at 3.18 Å", "O2": "1 S at 1.48 Å, 1 Fe at 1.99 Å (S–O–Fe 163°) and 1 Cs at 3.44 Å"}, "lowest_mixture_of_other_formulas": [{"formula": "Fe2(SO4)3", "space_group": "R-3", "share_of_atoms": 0.708, "formation_energy_eV_per_atom": -1.604, "structure_is_from": "the Materials Project"}, {"formula": "Cs2SO4", "space_group": "Pnma", "share_of_atoms": 0.292, "formation_energy_eV_per_atom": -2.128, "structure_is_from": "the Materials Project"}], "energy_above_that_mixture_meV_per_atom": -14}, "notes_on_the_results": {"notes": ["Through its 6 O, Fe shares corners with 6 S. Through its 4 O, S shares corners with 3 Fe. That count leaves out Cs.", "The crystal lies 28 meV per atom above another structure of this formula, one from the Materials Project in space group P-3. That structure has a formation energy of −1.799 eV per atom and 15.4 Å³ per atom, and is listed with 12 atoms in its primitive cell. On its own mesh of k-points, that structure's gap is 2.5 eV in r²SCAN+U (a full calculation may find another magnetic order, and a gap that differs by about 1 eV). The Materials Project or the COD lists a sample in that space group.", "A non-collinear magnetic order, of which none was calculated, is likely to be lower.", "Occupations of the d shells' natural orbitals, out of 1 for each spin, with U = 2.5 eV on Fe: Fe, majority 0.99 × 5 and minority 0.18 × 2, 0.11 × 3."]}, "run_times": {"relaxation_and_ground_state": ["r²SCAN+U single point, 8 runs: from 6 s (12 atoms, 75 k-points, light settings) to 20 s (12 atoms, 288 k-points, spin-polarised) on 4 vCPUs, summing to 95 s.", "r²SCAN+U single point, 3 runs (24 atoms, spin-polarised): from 8 s (36 k-points, light settings) to 28 s (144 k-points) on 16 vCPUs (AMD EPYC), summing to 45 s.", "r²SCAN+U relaxation (12 atoms, 75 k-points, spin-polarised, 6 steps): 14 s on 4 vCPUs (AMD EPYC 9R14).", "r²SCAN+U single point with band energies, 2 runs (24 atoms, 144 k-points, spin-polarised): 28 s (bands at 15 k-points) and 40 s (bands at 68 k-points) on 16 vCPUs (AMD EPYC).", "Together these used 37 vCPU-minutes."]}}